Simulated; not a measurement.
{"formula": "Gd10C4Cl17", "space_group": "P-1", "property": "magnetic ground state among collinear orders", "method": {"name": "r²SCAN+rVV10", "program": "dft", "known_error": "On compounds whose moments are Gd's in our tests, it told rightly whether a magnet has a net moment or is an antiferromagnet in 74 of 88, and gave a net moment to 14 of the 68 antiferromagnets. Its competing phases and elements may have used any of our builds. Put on one zero, their energies agreed within 0.13 meV per atom in nine of ten, but about one magnetic run in fifty ended in another state."}, "notes": ["The moments are spins alone, and a site's is that within a sphere whose radius is about 0.4 of its atom's shortest bond.", "A label such as Gd1 counts that element's sites, in the structure's order."], "caution": "Some of these results are doubtful; see the notes after them.", "structure": {"cell": {"a": 8.486, "b": 9.148, "c": 11.427, "alpha": 104.58, "beta": 96.06, "gamma": 111.36}, "sites": [["Gd", "2i", 0.0758, 0.9195, 0.7667], ["Gd", "2i", 0.2008, 0.5895, 0.8062], ["Gd", "2i", 0.3485, 0.0144, 0.0616], ["Gd", "2i", 0.4063, 0.8667, 0.6343], ["Gd", "2i", 0.4938, 0.2866, 0.8419], ["C", "2i", 0.3237, 0.859, 0.8357], ["C", "2i", 0.3946, 0.029, 0.842], ["Cl", "1a", 0, 0, 0], ["Cl", "2i", 0.1079, 0.4048, 0.2535], ["Cl", "2i", 0.0971, 0.8458, 0.5318], ["Cl", "2i", 0.159, 0.2542, 0.7859], ["Cl", "2i", 0.1821, 0.677, 0.0573], ["Cl", "2i", 0.261, 0.0873, 0.2922], ["Cl", "2i", 0.2975, 0.5366, 0.5905], ["Cl", "2i", 0.4524, 0.367, 0.0904], ["Cl", "2i", 0.4658, 0.8117, 0.3907]], "relaxed_in": "r²SCAN+rVV10", "starting_structure": "a calculated one from the Open Quantum Materials Database"}, "values": {"magnetic_order": "antiferromagnetic", "kind_of_order_is_decided_in_this_method": true, "net_moment_μB_per_formula_unit": 0.0, "site_moments_μB": {"Gd1": [6.94, -6.94], "Gd2": [6.83, -6.83], "Gd3": [7.03, -7.03], "Gd4": [6.94, -6.94], "Gd5": [6.83, -6.83], "C1": [0.05, -0.05]}, "list_of_orders": [{"order": "the ground state's order (spins opposed in none of the Gd3–Gd3 pairs at 3.12 Å, none of the Gd2–Gd4 pairs at 3.65 Å, all of the Gd1–Gd5 pairs at 3.72 Å, all of the Gd4–Gd4 pairs at 4.46 Å, all of the Gd1–Gd4 pairs at 5.53 Å, all of the Gd1–Gd1 pairs at 5.58 Å and all of the Gd3–Gd5 pairs at 5.81 Å)", "energy_meV_per_magnetic_atom": -5.1}, {"order": "spins opposed in none of the Gd3–Gd3 pairs at 3.12 Å, all of the Gd2–Gd4 pairs at 3.65 Å, none of the Gd1–Gd5 pairs at 3.72 Å, all of the Gd4–Gd4 pairs at 4.46 Å, all of the Gd1–Gd4 pairs at 5.53 Å, all of the Gd1–Gd1 pairs at 5.58 Å and none of the Gd3–Gd5 pairs at 5.81 Å", "energy_meV_per_magnetic_atom": -5.0}, {"order": "spins opposed in none of the Gd3–Gd3 pairs at 3.12 Å, all of the Gd2–Gd4 pairs at 3.65 Å, none of the Gd1–Gd5 pairs at 3.72 Å, none of the Gd4–Gd4 pairs at 4.46 Å, all of the Gd1–Gd4 pairs at 5.53 Å, all of the Gd1–Gd1 pairs at 5.58 Å and none of the Gd3–Gd5 pairs at 5.81 Å", "energy_meV_per_magnetic_atom": -4.8}, {"order": "parallel spins", "energy_meV_per_magnetic_atom": 0}, {"order": "spins opposed in all of the Gd3–Gd3 pairs at 3.12 Å, none of the Gd2–Gd4 pairs at 3.65 Å, all of the Gd1–Gd5 pairs at 3.72 Å, all of the Gd4–Gd4 pairs at 4.46 Å, all of the Gd1–Gd4 pairs at 5.53 Å, all of the Gd1–Gd1 pairs at 5.58 Å and all of the Gd3–Gd5 pairs at 5.81 Å", "energy_meV_per_magnetic_atom": 28}]}, "ground_state": {"method": "r²SCAN+rVV10", "program": "dft", "energy_above_hull_meV_per_atom": 0}, "notes_on_the_results": {"notes": ["By their coarse meshes of k-points, the list's energies can be several meV off.", "Spins are parallel out to 3.66 Å, and opposed in all of the Gd1–Gd5 pairs at 3.72 Å and in all of the Gd4–Gd5 pairs at 3.73 Å. The pairs that Cl bridges at over 140° are Gd–Cl–Gd at 5.50 Å (172°) and 5.71 Å (173°), all parallel; and Gd–Cl–Gd at 5.53 to 5.83 Å (167 to 180°), all opposed.", "This is the lowest state found from 60 collinear starts. The list's distances and energies, per Gd, are from rougher runs with fewer k-points, on the structure relaxed from parallel spins. With the full k-points, and relaxed only where that promised a gain, this state lies 5.1 meV per Gd below parallel spins. Relaxing this order promised next to no gain, so its structure is the one to which the parallel start relaxed. In rougher runs, whose k-points may differ, another magnetic order lies only 2.4 meV per Gd above the one that is given, and has a gap in r²SCAN+rVV10 that is about 0.3 eV narrower. The list leaves out further states, from −4.8 up. In the list, the state at +28 is a metal.", "At its size, the gap in r²SCAN+rVV10 is typically 20 to 40% too narrow, by our tests, and can be under half the real one."]}}